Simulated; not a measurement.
{"title": "On HfF₄(100) with one added HfF₄ unit, one Hf atom takes 3 Br in exchange for the surface's halide", "sort": "ligand exchange", "process": "A model of a step in thermal atomic layer etching. Materials and reagents are varied systematically, so this pair needn't be a known or workable etch.", "surface": "HfF₄(100) with one added HfF₄ unit. The reacting atom is the added Hf. As prepared it has 6 F as neighbours, of which 2 F are terminal. But the starting surface here is a rebuilt form that a search found, 0.09 eV below the prepared one in r²SCAN+rVV10, in which the Hf atom has 6 F as neighbours.", "notation": "Each energy is that of its equation's right side less the left, so it's negative where energy is released. What isn't in square brackets is a gas.", "series": [{"series": "On fluorides and fluorinated surfaces, a metal atom takes 3 Br in exchange for the surface's halide", "what_changes": "the surface", "here": "HfF₄(100) with one added HfF₄ unit"}, {"series": "On surfaces of HfF₄, a metal atom takes 3 Br in exchange for the surface's halide", "what_changes": "the face or the site", "here": "HfF₄(100) with one added HfF₄ unit"}, {"series": "On HfF₄(100) with one added HfF₄ unit, one Hf atom takes 3 of an anionic ligand in exchange for the surface's halide", "what_changes": "the ligand", "here": "Br"}, {"series": "On HfF₄(100) with one added HfF₄ unit, one Hf atom takes one Br after another", "what_changes": "their number", "here": 3}], "method": {"slab": "The slab was cut from the crystal, at r²SCAN+rVV10's lattice, as a stoichiometric and nonpolar one whose ending the learned potential PET-MAD chose. Both its sides were relaxed in r²SCAN+rVV10 before its lowest atoms were held. One formula unit was then put on top, in the lowest place that the potential found, as a model of a rough surface. A search with that potential then led to a lower form of its top, which DFT confirmed and relaxed. For this record DFT relaxed all but the 54 held atoms of the slab's 165 (Hf₃₃F₁₃₂), in a periodic cell of 12.51 by 12.51 Å at 104° (1.52 nm²) that is 35 Å high.", "dft": "Plane-wave PAW DFT in our DFT code, with a cutoff of 570 eV (around which the plane waves fade out), the Γ point alone, Gaussian smearing of 0.02 eV and a dipole correction. Each gas is one molecule in a box, at the same cutoff. Structures were converged on r²SCAN+rVV10's own forces, to 0.03 eV/Å unless a doubt says otherwise, by our optimiser, in which a learned potential only chooses the next point. Each energy is then a single point with a search for lower electronic states, magnetic ones included. The values in HSE06-D3(BJ), rev-vdW-DF2, RPBE and ωB97M-V are such single points on r²SCAN+rVV10's structures, and not those methods' own minima or saddles. RPBE has no dispersion term, so can put a state that dispersion binds, as it does a large adsorbed molecule, far too high.", "search": "Each changed surface was searched with the potential PET-MAD-S 1.6, learned from r²SCAN without spin, with D3(BJ) added, in 432 to 480 relaxations from random starts, short hot dynamics, ligands placed anew and hops of anions. Only forms in which every ligand is whole and bonded to the reacting atom, and no other metal atom has moved by over 1.6 Å, were counted. Those counts include a deeper search, from new starts and with more moves of anions, for the surface with 2 Br on its Hf atom and 2 F fewer, the surface with 3 Br on its Hf atom and 3 F fewer and the surface without its Hf atom and 4 F. The vacancy was also searched without the limit on moves, which gained 0.1 eV at most. More starts were then made from these states' forms and their relatives' (with other ligands, or more or fewer, on this slab or a like one), and most were first relaxed and ranked with a second learned potential. Such a start led DFT to the given form of [the starting surface]. This record's counts and times leave out that ranking, and the starts that weren't kept. Molecules' shapes and spins were searched with the learned potential OrbMol-v2. DFT relaxed the lowest one or few of each, and its own lowest is given. A lower form may exist.", "crystal": "The bulk crystal is HfF₄ in the space group C2/c, relaxed in r²SCAN+rVV10, with a 3×3×4 mesh of k-points."}, "known_errors": ["This sort missed our check against the temperatures at which chlorosilanes and TiCl₄ begin to etch fluoride powders, which tests only an order. Over 17 cases, the energy of an atom's whole removal from one flat face in r²SCAN+rVV10 put 28 of 38 like pairs (74%) in the measured order, where the mark was 75% and chance gives 50%. Those cases rest on seven slabs, and no other ligand or sort of surface was tested.", "A search with twice the effort and another seed led DFT to a form of one of the changed surfaces over 0.1 eV lower in 11 of 46 repeated cases (by up to 1.33 eV). Those repeats were made without any deeper search. On halides, slabs with 1.5 to 2.1 times the atoms changed 12 cases' energies by 0.076 eV on average (2.1% of their mean size), and by at most 0.22. VASP, on the same structures and where it found the same total moments, changed 26 cases' energies by 0.035 eV on average (1.3% of their mean size), and by at most 0.18. A finer k-mesh changed 24 cases' energies by 0.007 eV on average (0.2% of their mean size), and by at most 0.08.", "With two or more ligands on the atom, one search alone can miss a far lower form. ", "Molecules and crystals passed our check of the changes between like cases, against measured or tabulated enthalpies, which include the vibrations that these energies lack. r²SCAN+rVV10's mean errors, with their shares of the enthalpies' mean size, were 0.17 eV (5%) for 19 sublimations of halides, 0.10 eV (9%) for 13 gaseous dimers and adducts, 0.31 eV (33%) for 9 gas reactions that each exchange two to four F for Cl (half of it from InF₃ alone) and 0.33 eV (35%) for 4 reactions that form gaseous acetylacetonates. In the first two groups its values mostly lie above the enthalpies. On r²SCAN+rVV10's structures the four shares were 4, 8, 50 and 52% in HSE06-D3(BJ); 11, 10, 39 and 46% in rev-vdW-DF2; 43, 42, 41 and 53% in RPBE; 4, 5, 35 and 24% in ωB97M-V.", "Energies are electronic ones, extrapolated to no smearing, with no zero-point, thermal or entropy terms and no spin–orbit coupling. They hold for this slab and coverage, and the slab's size wasn't varied for this case.", "These are differences between minima. No barrier was calculated, nor any decomposition of the ligands, and each gas is the one written molecule, though some would condense or form larger ones."], "values": [{"quantity": "energy to take up the last ligand from its acid", "definition": "[the surface with 2 Br on its Hf atom and 2 F fewer] + HBr → [the surface with 3 Br on its Hf atom and 3 F fewer] + HF", "eV": {"r²SCAN+rVV10": 0.3, "HSE06-D3(BJ)": 0.15, "rev-vdW-DF2": 0.31, "RPBE": 0.41, "ωB97M-V": 0.28}, "agreement": "The 4 methods with dispersion agree on the sign, and span 0.16 eV, or 53% of r²SCAN+rVV10's value. RPBE, without dispersion, has the same sign as r²SCAN+rVV10."}, {"quantity": "energy for the atom to leave with its ligands", "definition": "[the surface with 3 Br on its Hf atom and 3 F fewer] → [the surface without its Hf atom and 4 F] + HfFBr₃", "eV": {"r²SCAN+rVV10": 1.84, "HSE06-D3(BJ)": 1.63, "rev-vdW-DF2": 1.19, "RPBE": -0.56, "ωB97M-V": 1.93}, "agreement": "The 4 methods with dispersion agree on the sign, and span 0.74 eV, or 40% of r²SCAN+rVV10's value. RPBE, without dispersion, has the opposite sign to r²SCAN+rVV10."}, {"quantity": "energy for the atom to leave as its plain halide", "definition": "[the starting surface] → [the surface without its Hf atom and 4 F] + HfF₄", "eV": {"r²SCAN+rVV10": 2.21, "HSE06-D3(BJ)": 1.61, "rev-vdW-DF2": 1.27, "RPBE": -0.78, "ωB97M-V": 2.27}, "agreement": "The 4 methods with dispersion agree on the sign, and span 1.00 eV, or 45% of r²SCAN+rVV10's value. RPBE, without dispersion, has the opposite sign to r²SCAN+rVV10."}, {"quantity": "energy of the whole removal from this site", "definition": "[the starting surface] + 3 HBr → [the surface without its Hf atom and 4 F] + HfFBr₃ + 3 HF", "eV": {"r²SCAN+rVV10": 2.77, "HSE06-D3(BJ)": 1.93, "rev-vdW-DF2": 1.93, "RPBE": -0.1, "ωB97M-V": 2.83}, "agreement": "The 4 methods with dispersion agree on the sign, and span 0.90 eV, or 32% of r²SCAN+rVV10's value. RPBE, without dispersion, has the opposite sign to r²SCAN+rVV10."}, {"quantity": "energy of the whole removal from the bulk crystal", "definition": "[one Hf atom's share of the bulk crystal] + 3 HBr → HfFBr₃ + 3 HF", "eV": {"r²SCAN+rVV10": 3.28, "HSE06-D3(BJ)": 2.7, "rev-vdW-DF2": 2.64, "RPBE": 1.17, "ωB97M-V": 3.34}, "agreement": "The 4 methods with dispersion agree on the sign, and span 0.70 eV, or 21% of r²SCAN+rVV10's value. RPBE, without dispersion, has the same sign as r²SCAN+rVV10."}, {"quantity": "energy to take up the last ligand from another reagent", "definition": "[the surface with 2 Br on its Hf atom and 2 F fewer] + SiBr₄ → [the surface with 3 Br on its Hf atom and 3 F fewer] + SiFBr₃", "eV": {"r²SCAN+rVV10": -0.25, "HSE06-D3(BJ)": -0.25, "rev-vdW-DF2": -0.17, "RPBE": -0.05, "ωB97M-V": -0.25}, "agreement": "The 4 methods with dispersion agree on the sign, and span 0.08 eV, or 32% of r²SCAN+rVV10's value. RPBE, without dispersion, has the same sign as r²SCAN+rVV10."}, {"quantity": "energy of the whole removal from this site by that reagent", "definition": "[the starting surface] + 3 SiBr₄ → [the surface without its Hf atom and 4 F] + HfFBr₃ + 3 SiFBr₃", "eV": {"r²SCAN+rVV10": 1.12, "HSE06-D3(BJ)": 0.71, "rev-vdW-DF2": 0.48, "RPBE": -1.47, "ωB97M-V": 1.23}, "agreement": "The 4 methods with dispersion agree on the sign, and span 0.75 eV, or 67% of r²SCAN+rVV10's value. RPBE, without dispersion, has the opposite sign to r²SCAN+rVV10."}], "notes": ["HSE06-D3(BJ), rev-vdW-DF2 and above all RPBE put the prepared surface below the rebuilt one, which shifts their values wherever only one side is rebuilt."], "states": {"about": "All of these are r²SCAN+rVV10's, unless a key names another method. An atom's number is its place in the cell, and a bonded neighbour is any atom within about 1.3 times the sum of the covalent radii. A slab's gap and edges are those of the whole thin slab at its k-points, surface states and underside included, so they aren't the material's own. Where a molecule has no bound empty level, its LUMO is a state of its box. The dipole is the whole cell's, and is positive where its positive end is on top. Numbers differ from state to state. Positions are those of the reacting atom, its ligands and their bonded neighbours, or of the atoms around a vacancy, with the vacuum along +z.", "each": [{"state": "the starting surface", "formula": "Hf₃₃F₁₃₂", "other_starts_relaxed_by_dft_lie_higher_by_eV": [0.09], "bonded_neighbours_Å": {"Hf161": "F165 1.88, F150 1.98, F163 2.03, F162 2.05, F144 2.06, F164 2.07"}, "bonds_that_tie_it_to_the_surface_Å": {"Hf161": [1.98, 2.03, 2.05, 2.06, 2.07]}, "bader_charges_e": {"Hf161": 2.91}, "gap_eV": {"r²SCAN+rVV10": 5.83, "HSE06-D3(BJ)": 7.43}, "band_edges_from_the_vacuum_eV": {"r²SCAN+rVV10": {"highest_filled": -10.15, "lowest_empty": -4.32}, "HSE06-D3(BJ)": {"highest_filled": -11.32, "lowest_empty": -3.89}}, "dipole_e_Å": 0.37, "positions_Å": "F144 2.66 -0.51 17.29; F150 2.11 -2.61 18.68; Hf161 2.89 -0.89 19.29; F162 3.44 1.08 19.09; F163 0.98 -0.21 19.30; F164 4.79 -1.47 18.71; F165 3.14 -1.11 21.14"}, {"state": "the surface with 2 Br on its Hf atom and 2 F fewer", "formula": "Hf₃₃Br₂F₁₃₀", "other_starts_relaxed_by_dft_lie_higher_by_eV": [0.03, 0.06, 0.2], "bonded_neighbours_Å": {"Hf160": "F161 1.88, F162 2.05, F149 2.08, F143 2.17, Br165 2.46, Br164 2.74"}, "bonds_that_tie_it_to_the_surface_Å": {"Hf160": [2.05, 2.08, 2.17]}, "ligands'_bonds_to_metal_atoms_Å": ["Br: Br164–Hf29 2.69, Br164–Hf160 2.74", "Br: Br165–Hf160 2.46"], "rise_from_its_starting_place_Å": 0.59, "bader_charges_e": {"Hf160": 2.69, "Br164": -0.58, "Br165": -0.54, "sum over the ligands": -1.12}, "gap_eV": {"r²SCAN+rVV10": 3.5, "HSE06-D3(BJ)": 4.48}, "dipole_e_Å": 0.04}, {"state": "the surface with 3 Br on its Hf atom and 3 F fewer", "formula": "Hf₃₃Br₃F₁₂₉", "other_starts_relaxed_by_dft_lie_higher_by_eV": [0.17, 0.18, 0.18], "bonded_neighbours_Å": {"Hf160": "F161 2.04, F149 2.07, F143 2.18, Br164 2.45, Br165 2.48, Br163 2.74"}, "bonds_that_tie_it_to_the_surface_Å": {"Hf160": [2.04, 2.07, 2.18]}, "ligands'_bonds_to_metal_atoms_Å": ["Br: Br163–Hf29 2.69, Br163–Hf160 2.74", "Br: Br164–Hf160 2.45", "Br: Br165–Hf160 2.48"], "rise_from_its_starting_place_Å": 0.61, "bader_charges_e": {"Hf160": 2.56, "Br163": -0.58, "Br164": -0.53, "Br165": -0.56, "sum over the ligands": -1.66}, "gap_eV": {"r²SCAN+rVV10": 3.0, "HSE06-D3(BJ)": 3.94}, "band_edges_from_the_vacuum_eV": {"r²SCAN+rVV10": {"highest_filled": -7.76, "lowest_empty": -4.75}, "HSE06-D3(BJ)": {"highest_filled": -8.28, "lowest_empty": -4.33}}, "dipole_e_Å": 0.03, "positions_Å": "Hf29 5.77 -1.94 16.92; F143 3.26 0.63 18.54; F149 2.27 -2.11 18.23; Hf160 2.67 -0.96 19.90; F161 0.88 -0.12 19.36; Br163 5.25 -1.81 19.55; Br164 1.75 -2.71 21.35; Br165 3.36 0.59 21.71"}, {"state": "HBr", "formula": "HBr", "bonded_neighbours_Å": {"H1": "Br2 1.42"}, "bader_charges_e": {"H1": 0.13, "Br2": -0.13}}, {"state": "HF", "formula": "HF", "bonded_neighbours_Å": {"H1": "F2 0.92"}, "bader_charges_e": {"H1": 0.72, "F2": -0.72}}, {"state": "the surface without its Hf atom and 4 F", "formula": "Hf₃₂F₁₂₈", "other_starts_relaxed_by_dft_lie_higher_by_eV": [0.29], "bonded_neighbours_Å": {"F144": "Hf24 1.88", "F149": "Hf32 1.87", "F160": "Hf29 1.87", "Hf24": "F144 1.88, F145 1.91, F123 2.11, F118 2.12, F132 2.16, F117 2.19, F133 2.23", "Hf25": "F143 1.87, F133 2.01, F119 2.02, F110 2.02, F124 2.04, F116 2.11", "Hf32": "F149 1.87, F111 2.06, F138 2.06, F135 2.07, F115 2.09, F140 2.13, F137 2.18", "Hf27": "8 F at 2.06 to 2.13"}, "gap_eV": {"r²SCAN+rVV10": 6.04, "HSE06-D3(BJ)": 7.61}, "dipole_e_Å": 0.0, "positions_Å": "Hf24 2.93 2.69 17.87; Hf25 -0.49 0.46 17.83; Hf27 2.47 -0.37 15.09; Hf32 2.19 -4.04 16.97; F144 3.65 1.93 19.43; F149 2.15 -3.84 18.83; F160 5.85 -2.02 18.85"}, {"state": "HfFBr₃", "formula": "HfBr₃F", "bonded_neighbours_Å": {"Hf1": "F2 1.87, Br4 2.45, Br3 2.45, Br5 2.45"}, "bader_charges_e": {"Hf1": 2.38, "F2": -0.67, "Br3": -0.57, "Br4": -0.57, "Br5": -0.57}, "homo_lumo_gap_eV": {"r²SCAN+rVV10": 5.25, "HSE06-D3(BJ)": 6.05}, "positions_Å": "Hf1 8.45 8.46 7.98; F2 8.55 9.75 6.63; Br3 8.26 6.25 6.92; Br4 10.50 8.60 9.33; Br5 6.48 8.92 9.36"}, {"state": "HfF₄", "formula": "HfF₄", "bonded_neighbours_Å": {"Hf1": "F5 1.89, F2 1.89, F4 1.89, F3 1.89"}, "bader_charges_e": {"Hf1": 2.78, "F5": -0.69}}, {"state": "SiBr₄", "formula": "SiBr₄", "bonded_neighbours_Å": {"Si1": "Br4 2.19, Br3 2.19, Br5 2.19, Br2 2.19"}, "bader_charges_e": {"Si1": 2.72, "Br5": -0.68}}, {"state": "SiFBr₃", "formula": "SiBr₃F", "bonded_neighbours_Å": {"Si1": "F2 1.58, Br3 2.18, Br4 2.18, Br5 2.18"}, "bader_charges_e": {"Si1": 2.94, "F2": -0.86, "Br5": -0.69}}]}, "run_times": ["r²SCAN+rVV10 relaxation in our DFT code, with the learned potential PET-MAD choosing the steps, 14 runs (160 to 165 atoms): 85 to 247 s each on 16 vCPUs (AMD EPYC, AMD EPYC 9755, Intel Xeon).", "r²SCAN+rVV10 single point in our DFT code, with a search for lower electronic states, 14 runs (160 to 165 atoms): 184 to 524 s each on 16 vCPUs (AMD EPYC, AMD EPYC 9755, Intel Xeon).", "search for low forms with the learned potential PET-MAD and D3(BJ), 9 runs (160 to 165 atoms): 1,735 to 6,063 s each on 16 vCPUs (AMD EPYC, Intel Xeon).", "search for low forms with the learned potential PET-MAD and D3(BJ) (165 atoms): 3,298 s on 32 vCPUs (AMD EPYC).", "rev-vdW-DF2 single point in our DFT code, with a search for lower electronic states, 5 runs (160 to 165 atoms): 113 to 230 s each on 16 vCPUs (AMD EPYC, AMD EPYC 9755, Intel Xeon).", "RPBE single point in our DFT code, with a search for lower electronic states, 5 runs (160 to 165 atoms): 76 to 244 s each on 16 vCPUs (AMD EPYC, AMD EPYC 9755).", "HSE06-D3(BJ) single point in our DFT code, with a search for lower electronic states, 3 runs (165 atoms): 26 to 33 s each on one H100.", "ωB97M-V single point in our DFT code, with a search for lower electronic states, 3 runs (165 atoms): 86 to 109 s each on one H100.", "search for a molecule's low forms with the learned potential OrbMol-v2, 6 runs (2 to 5 atoms): 9 to 16 s each on 8 vCPUs (AMD EPYC, Intel Xeon).", "r²SCAN+rVV10 relaxation of a molecule in our DFT code, with the learned potential OrbMol-v2 choosing the steps, 6 runs (2 to 5 atoms): 12 to 49 s each on 16 vCPUs (AMD EPYC, Intel Xeon).", "r²SCAN+rVV10 single point of a molecule in our DFT code, with a search for lower electronic states, 6 runs (2 to 5 atoms): 32 to 57 s each on 8 vCPUs (AMD EPYC).", "rev-vdW-DF2 single point of a molecule in our DFT code, with a search for lower electronic states, 6 runs (2 to 5 atoms): 18 to 77 s each on 8 vCPUs (AMD EPYC, Intel Xeon).", "RPBE single point of a molecule in our DFT code, with a search for lower electronic states, 6 runs (2 to 5 atoms): 9 to 41 s each on 8 vCPUs (AMD EPYC, Intel Xeon).", "HSE06-D3(BJ) single point of a molecule in our DFT code, with a search for lower electronic states, 2 runs (2 atoms): 19 to 21 s each on 8 vCPUs (AMD EPYC).", "ωB97M-V single point of a molecule in our DFT code, with a search for lower electronic states, 2 runs (2 atoms): 59 to 66 s each on 8 vCPUs (AMD EPYC).", "HSE06-D3(BJ) single point in our DFT code, with a search for lower electronic states, 2 runs (160 atoms): 26 to 27 s each on one H200.", "ωB97M-V single point in our DFT code, with a search for lower electronic states, 2 runs (160 atoms): 71 to 72 s each on one H200.", "HSE06-D3(BJ) single point of a molecule in our DFT code, with a search for lower electronic states (5 atoms): 34 s on 16 vCPUs (AMD EPYC).", "ωB97M-V single point of a molecule in our DFT code, with a search for lower electronic states (5 atoms): 191 s on 16 vCPUs (Intel Xeon).", "HSE06-D3(BJ) single point of a molecule in our DFT code, with a search for lower electronic states, 3 runs (5 atoms): 11 s each on one H200.", "ωB97M-V single point of a molecule in our DFT code, with a search for lower electronic states, 2 runs (5 atoms): 17 s each on one H100.", "ωB97M-V single point of a molecule in our DFT code, with a search for lower electronic states (5 atoms): 17 s on one H200.", "r²SCAN+rVV10 single point of the bulk crystal in our DFT code, with a search for lower electronic states (30 atoms): 32 s on 16 vCPUs (AMD EPYC).", "rev-vdW-DF2 single point of the bulk crystal in our DFT code, with a search for lower electronic states (30 atoms): 13 s on 16 vCPUs (AMD EPYC).", "RPBE single point of the bulk crystal in our DFT code, with a search for lower electronic states (30 atoms): 12 s on 16 vCPUs (AMD EPYC).", "HSE06-D3(BJ) single point of the bulk crystal in our DFT code, with a search for lower electronic states (30 atoms): 26 s on one H200.", "ωB97M-V single point of the bulk crystal in our DFT code, with a search for lower electronic states (30 atoms): 43 s on one H200."]}